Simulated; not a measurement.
{"formula": "RhIr2Sn4", "space_group": "R-3m", "property": "plasma frequency and Fermi velocity", "method": {"name": "r²SCAN", "program": "The DFT code and BoltzTraP2 26.3.1", "known_error": "In our tests on 28 metals, its plasma frequencies missed the measured ones by 13% in the median and were mostly too high, most of all in the magnets Fe and FeSn, at 1.7 and 2.6 times the measured."}, "notes": ["BoltzTraP2 interpolated the bands from 512 irreducible k-points. The sums over the Fermi surface are at 300 K, without spin–orbit coupling. The plasma frequency is Drude's, unscreened. All electrons are taken to have one mean free path λ, which isn't calculated. Correlations that make electrons heavier are left out."], "values": {"plasma_frequency_eV": 5.18, "rms_fermi_velocity_1e5_m_per_s": 7.58, "resistivity_times_mean_free_path_1e-16_ohm_m2": 14.7, "lowest_plasma_frequency_eV": 2.86, "highest_plasma_frequency_eV": 6.02, "resistivity_times_mean_free_path_along_best_axis_1e-16_ohm_m2": 10.9, "resistivity_times_mean_free_path_along_worst_axis_1e-16_ohm_m2": 47.9}, "structure": {"cell": {"a": 4.155, "c": 28.461}, "sites": [["Rh", "3a", 0, 0, 0], ["Ir", "6c", 0, 0, 0.097], ["Sn", "6c", 0, 0, 0.1985], ["Sn", "6c", 0, 0, 0.3793]], "relaxed_in": "r²SCAN", "starting_structure": "a calculated one from the Alexandria database"}, "ground_state": {"method": "r²SCAN", "program": "dft", "energy_above_hull_meV_per_atom": 43, "magnetic_order": "none"}, "notes_on_the_results": {"notes": ["The plasma frequency is 6.02 eV in the ab plane and 2.86 along c, with a root mean square of 5.18. On their own k-mesh, these sums have 0.36 states per eV and atom at the Fermi level.", "The resistivity times λ is 10.9 × 10⁻¹⁶ Ω m² in the ab plane and 47.9 along c, with a harmonic mean of 14.7."]}, "run_times": {"this_property": ["r²SCAN single point with band energies, 2 runs (7 atoms, 392 k-points): 17 s (bands at 72 k-points) and 22 s (bands at 169 k-points) on 4 vCPUs (AMD EPYC).", "r²SCAN single point with band energies, 3 runs (7 atoms, 392 k-points): from 12 s (bands at 512 k-points) to 13 s (bands at 320 k-points) on 16 vCPUs (AMD EPYC), summing to 37 s.", "BoltzTraP2, band interpolation and Boltzmann transport, 3 runs (7 atoms, 5 bands): from 7 s (72 irreducible k-points) to 11 s (512 irreducible k-points) on 4 vCPUs (AMD EPYC), summing to 26 s.", "Together these used 14 vCPU-minutes."]}}